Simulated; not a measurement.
{"formula": "Bi2CoTiO6", "space_group": "Pm", "property": "band gap", "method": {"name": "HSE06, without phonons or spin–orbit coupling, but for the values that name the coupling", "program": "dft", "known_error": "In our tests on 44 magnetic insulators of 3d metals, HSE06 missed the measured gap, mostly an edge of absorption, by 0.7 eV on average, and was usually too wide."}, "notes": ["Whether the gap is direct is judged in the zone of the magnetic cell, which is twice as large as the crystal's primitive cell and folds its bands.", "That is with the moments along c, and is only an estimate, since a magnet's band edges may be other states in the two methods.", "The remaining notes are on the crystal's structure and ground state.", "r²SCAN+U can choose the wrong magnetic order, or give one to a crystal that really has none."], "values": {"band_gap_eV": 2.34, "gap_type": "indirect", "least_direct_gap_eV": 2.51, "band_gap_with_spin_orbit_eV": 2.11, "sizes_of_the_largest_moments_within_atomic_spheres_μB": {"Co": 2.52}}, "structure": {"cell": {"a": 4.775, "b": 5.379, "c": 5.398, "beta": 91.08}, "sites": [["Bi", "1a", 0, 0, 0], ["Bi", "1b", 0.0402, 0.5, 0.546], ["Co", "1a", 0.4485, 0, 0.5591], ["Ti", "1b", 0.4376, 0.5, 0.0765], ["O", "1a", 0.8472, 0, 0.6255], ["O", "1b", 0.8069, 0.5, 0.0736], ["O", "2c", 0.2995, 0.258, 0.8271], ["O", "2c", 0.3113, 0.2625, 0.3163]], "relaxed_in": "r²SCAN+U (U = 2.3 eV on Co and 1.4 eV on Ti)", "starting_structure": "a calculated one from the Alexandria database"}, "ground_state": {"method": "r²SCAN+U", "program": "dft", "energy_above_hull_meV_per_atom": 45, "band_gap_eV": 1.71, "band_gap_with_spin_orbit_eV": 1.49, "magnetic_order": "antiferromagnetic"}, "notes_on_the_results": {"notes": ["The gap with spin–orbit coupling is HSE06's, less the 0.23 eV that the coupling takes from the gap in r²SCAN+U on this structure."]}, "run_times": {"this_property": ["HSE06 single point with band energies (20 atoms, 3×3×3 k-mesh, bands at 5 k-points, spin-polarised): 69 s on 16 vCPUs (AMD EPYC)."]}}